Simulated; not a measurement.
{"title": "SnCl₂(g) → SnCl₂*, at two bonded surface atoms (bare Ge and bare Ge) on otherwise H-covered Ge(110)", "sort": "addition to dangling bonds", "process": "epitaxy on Ge from the vapour, or its doping, pretreatment or contamination", "equation": "SnCl₂(g) → SnCl₂*", "surface": "H-covered Ge(110): unreconstructed. Each dangling bond bears H, except at the reacting site. The site is two bonded surface atoms (Ge and Ge), which are bare. What it costs to uncover a site isn't counted. In the equation, * marks a group on the surface.", "molecules": ["tin dichloride"], "series": [{"series": "addition to dangling bonds, as the reaction changes (crystal: Ge; face: (110); cover of the other sites: H; at two bonded surface atoms (bare Ge and bare Ge))", "what_changes": "the reaction", "here": "SnCl₂(g) → SnCl₂*"}, {"series": "addition to dangling bonds, as the crystal changes (reaction: SnCl₂(g) → SnCl₂*; face: (110); cover of the other sites: H; site: two bonded surface atoms)", "what_changes": "the crystal", "here": "Ge, at two bonded surface atoms (bare Ge and bare Ge)"}, {"series": "addition to dangling bonds, as the face changes (reaction: SnCl₂(g) → SnCl₂*; crystal: Ge; cover of the other sites: H)", "what_changes": "the face", "here": "(110), at two bonded surface atoms (bare Ge and bare Ge)"}], "method": {"slab": "The slab has 5 atomic layers, and was built at the bulk's r²SCAN+rVV10 lattice constants. Its lowest layer is held, as is the underside's ending of H. The top's reconstruction and cover were chosen, and weren't tested against others. For this record DFT relaxed all but the 24 held atoms of the slab's 82 (Ge₆₀H₂₂), in a periodic cell of 12.00 by 11.31 Å at 90° (1.36 nm²) that is 25 Å high.", "dft": "Plane-wave PAW DFT in our DFT code, with a cutoff of 510 eV (around which the plane waves fade out), a 2×2 mesh of k-points shifted from Γ by 0.5 and 0.5 of a step, Gaussian smearing of 0.02 eV and a dipole correction. Each gas is one molecule in a box, at the same cutoff. Structures were converged on r²SCAN+rVV10's own forces, to 0.03 eV/Å unless a doubt says otherwise, by our optimiser, in which a learned potential only chooses the next point. Each energy is then a single point with a search for lower electronic states, magnetic ones included. The values in HSE06-D3(BJ), rev-vdW-DF2 and RPBE are such single points on r²SCAN+rVV10's structures, and not those methods' own minima or saddles. RPBE has no dispersion term, so can put a state that dispersion binds, as it does a large adsorbed molecule, far too high.", "search": "Paths were searched with the potential PET-MAD (PET-MAD-S 1.6, learned from r²SCAN without spin), with D3(BJ) added. From 1 choice of reacting atoms it relaxed 80 poses with the bonds half made, tried to climb from 13 of them to saddles, and drove the bonds from 26 other starts, and found 24 paths, repeats included. 3 of the lowest paths were then tried in DFT. The record gives one that runs downhill from the gas if there is one, and otherwise the lowest, preferring those without side reactions. A lower path, or another reaction altogether, may exist. Any barrier between the gas and the path's start wasn't searched for in DFT.", "clusters": "A value “on a cluster” is the slab's in HSE06-D3(BJ), plus the named method's less HSE06-D3(BJ)'s on H12Cl2Ge6Sn, which is cut from each structure around the reacting atoms, with H on its 10 cut bonds. A gas is its own cluster. Those runs are our DFT code's, all-electron and scalar-relativistic, with the functionals in x2c-TZVPPall with added diffuse functions, and with no counterpoise correction. Whatever the cluster leaves out, such as most of a molecule's binding by dispersion, stays the hybrid's.", "warnings": "The optimiser's points go through the program's interface for dynamics, which can warn of a trajectory's energy whenever the search jumps to an unrelated structure. A real change of electronic state at a given structure shows against its single point, and is then listed as a doubt."}, "known_errors": ["This sort of step missed our check against measurements. Against the measured activation energy of acetylene's sticking on Si(001), with zero-point terms added and the lowest of our mechanisms, r²SCAN+rVV10 was 0.50 eV too low (311% of its size). On the same structures the error was 0.48 eV (302%) in HSE06-D3(BJ), 0.41 eV (255%) in rev-vdW-DF2, 0.01 eV (6%) in RPBE. An apparent activation energy of sticking is only a rough measure of the saddle's energy from the gas.", "In 94 random steps of this kind, a second search with two to four times the tries found a path more than 0.1 eV lower, or one with no barrier, in 6, where barriers averaged 1.0 eV. Six slower ones hadn't ended, and neither search can find a mechanism that wasn't among its routes.", "On our structures, mostly of non-metals, VASP's single points repeated 133 of r²SCAN+rVV10's barriers to 0.008 eV on average (1% of their mean size), and 159 reaction energies to 0.012 eV (1%). A finer k-mesh moved such values by under 0.01 eV on average (under 1%), and by 0.17 eV at most.", "Energies are electronic ones, extrapolated to no smearing, with no zero-point, thermal or entropy terms and no spin–orbit coupling. They hold for this slab and coverage, and the slab's size wasn't varied for this case."], "doubts": ["Some of these results are doubtful; see the notes after them."], "reacting_bonds": {"site_and_mechanism": "the Sn atom bridges the two sites", "bonds_to_form": ["Sn83–Ge8", "Sn83–Ge4"]}, "outcome": "No saddle was found, and the barrier is unknown. At the path's start the gas is chemically bound, but not by all of the named bonds. The atoms were dragged into the product's bonding, and fell out of it when they were let go.", "values": [{"quantity": "barrier", "definition": "No saddle was found, in r²SCAN+rVV10. The other methods didn't test that.", "eV": null}], "states": {"about": "All of these are r²SCAN+rVV10's, unless a key names another method. An atom's number is its place in the cell, and a bonded neighbour is any atom within about 1.3 times the sum of the covalent radii, which at a saddle can be a mere contact. Energies count from the surface before the step, with any arriving gas far away. Stiff vibrations are the harmonic ones above 1300 cm⁻¹, of the atoms around the reacting bonds alone. Bader's charges are left out where their basins were doubtful, and on a slab with covalent bonds between like atoms, where their signs can mislead. Löwdin's are on another scale, and are too positive by the electrons that their orbitals miss, as their mean shows. A slab's gap and edges are those of the whole thin slab at its k-points, surface states and underside included, so they aren't the material's own. Those points omit Γ, so they can overstate even the slab's gap, and serve only to compare states. Where a molecule has no bound empty level, its LUMO is a state of its box. The dipole is the whole cell's, and is positive where its positive end is on top.", "in_order": [{"state": "the surface before the step", "is": "a minimum", "stiff_vibrations_per_cm": [2015, 2043], "bonded_neighbours_Å": {"Ge4": "Ge8 2.43, Ge7 2.43, Ge16 2.43", "Ge8": "Ge4 2.43, Ge5 2.50, Ge20 2.57"}, "loewdin_charges_e": {"Ge4": 0.18, "Ge8": -0.08, "mean of all atoms": 0.03}, "gap_eV": {"r²SCAN+rVV10": 0.98, "HSE06-D3(BJ)": 1.33}, "band_edges_from_the_vacuum_eV": {"r²SCAN+rVV10": {"highest_filled": -5.0, "lowest_empty": -4.02}, "HSE06-D3(BJ)": {"highest_filled": -5.14, "lowest_empty": -3.81}}, "dipole_e_Å": -0.06}, {"state": "the arriving gas", "is": "a molecule of SnCl₂", "bonded_neighbours_Å": {"Sn83": "Cl84 2.37, Cl85 2.37"}, "loewdin_charges_e": {"Sn83": 0.79, "mean of all atoms": 0.04}, "homo_lumo_gap_eV": {"r²SCAN+rVV10": 3.53, "HSE06-D3(BJ)": 4.16}}, {"state": "the path's start", "is": "a minimum", "energy_eV": -1.79, "lengths_Å": {"Sn83–Ge8": 2.75, "Sn83–Ge4": 3.52}, "stiff_vibrations_per_cm": [2028, 2071], "bonded_neighbours_Å": {"Ge4": "Cl85 2.33, Ge16 2.43, Ge8 2.44, Ge7 2.44", "Ge8": "Ge4 2.44, Ge20 2.44, Ge5 2.45, Sn83 2.75", "Sn83": "Cl84 2.40, Cl85 2.86, Ge8 2.75"}, "loewdin_charges_e": {"Ge4": 0.26, "Ge8": -0.11, "Sn83": 0.56, "mean of all atoms": 0.03}, "gap_eV": {"r²SCAN+rVV10": 1.95, "HSE06-D3(BJ)": 2.32}, "dipole_e_Å": -0.3, "other_bonds_since_the_reactants": "Ge4–Cl85 formed, and Sn83–Cl85 parted"}, {"state": "the path's end", "is": "no minimum, but the point to which the atoms were dragged", "energy_eV": -1.73, "lengths_Å": {"Sn83–Ge8": 2.7, "Sn83–Ge4": 3.28}, "other_bonds_since_the_reactants": "Ge4–Cl85 formed"}]}, "structures": {"about": "Positions in Å of the reacting groups and the atoms that hold them, with the vacuum along +z. The slab is periodic in its plane, so two bonded atoms may be printed a cell apart. The minima and saddles are r²SCAN+rVV10's.", "the path's start": "Ge4 2.07 4.40 14.99; Ge5 5.96 4.27 15.20; Ge7 -0.02 5.65 15.15; Ge8 4.05 5.79 15.29; Ge16 1.99 2.75 13.21; Ge20 4.01 7.10 13.23; Sn83 3.15 6.13 17.87; Cl84 5.22 5.37 18.81; Cl85 2.22 3.52 17.15"}, "notes_on_the_results": {"doubts": ["By the path's start, Ge4–Cl85 formed, and Sn83–Cl85 parted too. The equation doesn't show that, and the energies include it.", "One of the potential's lowest adsorbed complexes reacted as DFT relaxed it, by this step or another, so there may be a way with no barrier, or a deeper well before the saddle."]}, "run_times": ["relaxations with the learned potential PET-MAD and D3(BJ) (82 atoms): 18 s on 8 vCPUs (Intel Xeon).", "search for the step's paths with the learned potential PET-MAD and D3(BJ) (85 atoms): 1,164 s on 16 vCPUs (Intel Xeon).", "r²SCAN+rVV10 relaxation in our DFT code, with the learned potential PET-MAD choosing the steps, 4 runs (82 to 85 atoms): 60 to 566 s each on 16 vCPUs (AMD EPYC, Intel Xeon).", "r²SCAN+rVV10 single point in our DFT code, with a search for lower electronic states, 6 runs (82 to 85 atoms): 145 to 252 s each on 16 vCPUs (AMD EPYC, AMD EPYC 9755, Intel Xeon, Intel Xeon Platinum 8488C).", "r²SCAN+rVV10 relaxation of a molecule in our DFT code, with the learned potential PET-MAD choosing the steps (3 atoms): 27 s on 8 vCPUs (AMD EPYC 9755).", "r²SCAN+rVV10 single point of a molecule in our DFT code, with a search for lower electronic states (3 atoms): 41 s on 8 vCPUs (Intel Xeon).", "r²SCAN+rVV10 search for saddles and their ends in our DFT code, with the learned potential PET-MAD choosing the steps (85 atoms): 880 s on 16 vCPUs (AMD EPYC).", "rev-vdW-DF2 single point of a molecule in our DFT code, with a search for lower electronic states (3 atoms): 28 s on 8 vCPUs (Intel Xeon).", "RPBE single point of a molecule in our DFT code, with a search for lower electronic states (3 atoms): 9 s on 8 vCPUs (Intel Xeon).", "HSE06-D3(BJ) single point of a molecule in our DFT code, with a search for lower electronic states (3 atoms): 26 s on 8 vCPUs (Intel Xeon).", "rev-vdW-DF2 single point in our DFT code, with a search for lower electronic states, 2 runs (82 to 85 atoms): 96 to 156 s each on 16 vCPUs (AMD EPYC, Intel Xeon).", "RPBE single point in our DFT code, with a search for lower electronic states, 2 runs (82 to 85 atoms): 79 to 212 s each on 16 vCPUs (AMD EPYC, Intel Xeon).", "HSE06-D3(BJ) single point in our DFT code, with a search for lower electronic states (82 atoms): 23 s on one H200.", "HSE06-D3(BJ) single point in our DFT code, with a search for lower electronic states (85 atoms): 23 s on one H100.", "r²SCAN+rVV10 force constants by finite differences in our DFT code (3 atoms): 81 s on 8 vCPUs (Intel Xeon).", "r²SCAN+rVV10 force constants by finite differences in our DFT code, 2 runs (82 to 85 atoms): 478 to 752 s each on 16 vCPUs (AMD EPYC).", "single points of a molecule or a capped cluster in HSE06-D3(BJ), ωB97M-V, r²SCAN+rVV10, in a triple-zeta basis, in our DFT code, 3 runs (3 to 21 atoms): 7 to 39 s each on 8 vCPUs (AMD EPYC, AMD EPYC 9755, Intel Xeon)."]}